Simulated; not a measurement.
{"formula": "Sr5ZrTi4O15", "space_group": "Cmmm", "property": "band gap", "method": {"name": "HSE06, without phonons or spin–orbit coupling, but for the values that name the coupling", "program": "dft", "known_error": "In our tests on 25 oxides of early transition metals to which it gave 2 to 4 eV, HSE06 missed the measured gap, mostly an edge of absorption, by 0.4 eV on average, and was usually too wide."}, "notes": ["Whether the gap is direct is left open, since the calculated cell is nearly 5 copies of a smaller one, whose bands it folds together."], "caution": "The crystal's structure or ground state is in some doubt; see the notes after the results.", "values": {"band_gap_eV": 3.48, "gap_type": null, "least_direct_gap_eV": null, "band_gap_with_spin_orbit_eV": 3.46}, "measured": ["Measured on SrTi0.8Zr0.2O3 (alloy, Pm-3m): band gap 3.19 eV (nanostructure, UV-visible absorption onset)."], "structure": {"cell": {"a": 5.585, "b": 27.942, "c": 3.973}, "sites": [["Sr", "2a", 0, 0, 0], ["Sr", "4i", 0, 0.2008, 0], ["Sr", "4i", 0, 0.3952, 0], ["Zr", "2c", 0.5, 0, 0.5], ["Ti", "4j", 0, 0.1025, 0.5], ["Ti", "4j", 0, 0.2989, 0.5], ["O", "2b", 0.5, 0, 0], ["O", "4f", 0.25, 0.25, 0.5], ["O", "4i", 0, 0.104, 0], ["O", "4i", 0, 0.299, 0], ["O", "8q", 0.2395, 0.0528, 0.5], ["O", "8q", 0.247, 0.3484, 0.5]], "relaxed_in": "r²SCAN", "starting_structure": "a calculated one from the Materials Project"}, "ground_state": {"method": "r²SCAN", "program": "dft", "energy_above_hull_meV_per_atom": 22, "band_gap_eV": 2.41, "magnetic_order": "none"}, "notes_on_the_results": {"notes": ["The gap with spin–orbit coupling is HSE06's, less the 0.02 eV that the coupling takes from the gap in r²SCAN on this structure.", "The remaining notes are on the crystal's structure and ground state.", "Another structure of this formula, one from the Materials Project in space group R-3m, lies 7 meV per atom below the crystal."]}, "run_times": {"this_property": ["HSE06 single point with band energies (25 atoms, 30 k-points, bands at 6 k-points): 32 s on 16 vCPUs (AMD EPYC).", "r²SCAN+SOC single point with band energies (25 atoms, 30 k-points, with a search for the band edges over many further k-points): 31 s on 16 vCPUs (AMD EPYC).", "Together these used 17 vCPU-minutes.", "Of these, the runs added for a study of the band edges with spin–orbit coupling (methods run: r²SCAN+SOC) used 8.3 vCPU-minutes.", "A calculation may also rest on runs that weren't added for it."]}}